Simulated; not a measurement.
{"formula": "CaAl2SiO6", "space_group": "C2", "property": "surface energy and band edges", "of": {"face": "(1 1 0)", "terminations": ["O, with AlO at 0.51 Å and AlO at 1.12 Å beneath it as cut", "O, with AlO at 0.39 Å beneath it as cut"]}, "method": {"name": "r²SCAN on a slab", "program": "dft"}, "notes": ["The cut breaks 12.0 Al–O (1.89 to 2.04 Å) and 6.0 Ca–O (2.38 to 2.42 Å) bonds per nm², for the two new faces together.", "The slab's two sides differ, so its energy and stress are their means, and any pair of numbers is in the order of the terminations.", "The slab is bare and stoichiometric. A learned potential (PET-OMat) chose its cut.", "The remaining notes are on the crystal's structure and ground state.", "The gap in r²SCAN is typically 20 to 30% too narrow, by our tests."], "caution": "Some of these results are doubtful; see the notes after them.", "values": {"mean_surface_energy_J_per_m2": null, "ionisation_energy_eV": null, "electron_affinity_eV": null}, "structure": {"cell": {"a": 9.604, "b": 8.633, "c": 5.281, "beta": 105.93}, "sites": [["Ca", "2a", 0, 0, 0], ["Ca", "2b", 0, 0.3775, 0.5], ["Al", "2a", 0, 0.5996, 0], ["Al", "2b", 0, 0.7789, 0.5], ["Al", "4c", 0.2146, 0.2878, 0.0368], ["Si", "4c", 0.2091, 0.0931, 0.5323], ["O", "4c", 0.0959, 0.7712, 0.8627], ["O", "4c", 0.1134, 0.6071, 0.3825], ["O", "4c", 0.1283, 0.4597, 0.928], ["O", "4c", 0.1389, 0.9244, 0.4458], ["O", "4c", 0.1431, 0.2031, 0.2756], ["O", "4c", 0.1459, 0.1636, 0.7628]], "relaxed_in": "r²SCAN", "starting_structure": "a calculated one from the Open Quantum Materials Database", "slab": {"atoms": 60, "thickness_A": 18.9, "surface_cell": {"a": 5.28, "b": 6.46, "gamma": 78.2}}}, "ground_state": {"method": "r²SCAN", "program": "dft", "energy_above_hull_meV_per_atom": 21, "magnetic_order": "none"}, "notes_on_the_results": {"notes": ["As cut, the slab has an electric field inside, from a polar cut or from charge that passes between its sides, and it wasn't relaxed. Another termination of this face needn't have one. Such a field tilts a slab's levels, and makes its energy depend on its thickness. So its figures are unreliable, and none is given as a value."], "on_the_method": {"known_error": "None applies, since it gives no value."}}, "run_times": {"this_property": ["The learned potential PET-OMat, first guess at the structure, which DFT may not use (20 atoms): 11 s on 4 vCPUs (AMD EPYC).", "The learned potential PET-OMat, screening and relaxations of candidate slabs, 6 runs: from 1.8 min (at most 128 atoms, 1 face) to 16 min (at most 128 atoms, 15 faces) on 16 vCPUs, summing to 35 min.", "r²SCAN single point, 18 runs: from 30 s (60 atoms, 16 k-points, cell with vacuum) to 13 min (120 atoms, 45 k-points, cell with vacuum) on 16 vCPUs, summing to 56 min.", "r²SCAN single point, 5 runs (20 atoms): from 21 s (4×4×4 k-mesh) to 35 s (72 k-points) on 4 vCPUs, summing to 2.2 min.", "r²SCAN relaxation in a fixed cell, 3 runs (cell with vacuum): from 17 s (60 atoms, 8 k-points, 7 steps) to 2.2 min (100 atoms, 28 k-points, 3 steps) on 16 vCPUs, summing to 4.3 min.", "r²SCAN single point with band energies (100 atoms, 66 k-points, bands at 22 k-points, cell with vacuum): 5.9 min on 16 vCPUs (Intel Xeon).", "r²SCAN single point with band energies, 2 runs (20 atoms, bands at 1 k-point): 10 s (30 k-points) and 12 s (36 k-points) on 4 vCPUs (AMD EPYC).", "HSE06 single point with band energies (20 atoms, 30 k-points, bands at 3 k-points): 25 s on 16 vCPUs (Intel Xeon).", "HSE06 single point (60 atoms, 12 k-points, cell with vacuum): 99 s on 16 vCPUs (AMD EPYC).", "Together these used 28 vCPU-hours.", "These runs were for 5 cuts of its faces together."]}}